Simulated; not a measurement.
{"formula": "Cs2HgPdCl6", "space_group": "I4/mmm", "property": "relaxed structure and formation energy", "method": {"name": "r²SCAN+rVV10", "program": "dft", "known_error": "On compounds with a large volume per atom in our tests, it missed measured formation enthalpies by 0.06 eV per atom and volumes by 1.7% on average. Its competing phases and elements may have used any of our builds. Put on one zero, their energies agreed within 0.13 meV per atom in nine of ten, but about one magnetic run in fifty ended in another state."}, "notes": ["A learned potential took the relaxation's first steps, and DFT finished it. No distortion of lower symmetry was looked for, except any that an order of spins or orbitals brings, so the crystal may be unstable against one.", "The values with spin–orbit coupling rest on a further run, with no atom moved. All the others leave it out.", "The hull is built from a list of measured and predicted phases of these elements, in the same method. Most of those were relaxed by a learned potential and then loosely by DFT, which in a few left the potential's cell as it was.", "In our tests the cohesive energies of 22 transition metals missed by 0.4 eV per atom on average, and a compound carries its elements' errors in proportion.", "A label such as Cl1 counts that element's sites, in the structure's order.", "Our list of phases has no other structure of this formula, so none was compared.", "In our tests on compounds of Rh, Ir, Pd, Pt or Au with oxygen or a halogen, the gap in r²SCAN+rVV10 was typically 30 to 50% narrower than HSE06's, which may itself be too wide."], "structure": {"cell": {"a": 7.387, "c": 10.592}, "sites": [["Cs", "4d", 0, 0.5, 0.25], ["Hg", "2a", 0, 0, 0], ["Pd", "2b", 0, 0, 0.5], ["Cl", "4e", 0, 0, 0.2225], ["Cl", "8h", 0.2775, 0.2775, 0]], "relaxed_in": "r²SCAN+rVV10", "before_relaxation": {"source": "a measured one from the Crystallography Open Database", "space_group": "I4/mmm", "cell": {"a": 7.432, "c": 10.874}, "sites": [["Cs", "4d", 0, 0.5, 0.25], ["Hg", "2a", 0, 0, 0], ["Pd", "2b", 0, 0, 0.5], ["Cl", "4e", 0, 0, 0.212], ["Cl", "8h", 0.282, 0.282, 0]]}}, "values": {"formation_energy_eV_per_atom": -1.483, "energy_above_hull_meV_per_atom": 0, "cohesive_energy_eV_per_atom": 2.94, "band_gap_eV": 1.11, "gap_is_direct": false, "least_direct_gap_eV": 1.28, "density_g_per_cm3": 4.51, "volume_Å3_per_atom": 28.9, "magnetic_order": "none", "formation_energy_with_spin_orbit_eV_per_atom": -1.482, "band_gap_with_spin_orbit_eV": 1.11, "least_direct_gap_with_spin_orbit_eV": 1.27, "dimensions_of_bonding": 3, "is_polar": false, "nearest_neighbours_Å": {"Pd–Cl": 2.32, "Hg–Cl": 2.36, "Cs–Cl": 3.7}, "neighbours": {"Cs": "12 Cl (4 at 3.70 and 8 at 3.73 Å) [CsCl₁₂ cuboctahedron]", "Hg": "6 Cl (2 at 2.36 and 4 at 2.90 Å, the nearest two 180° apart)", "Pd": "6 Cl (4 at 2.32 and 2 at 2.94 Å) [PdCl₄ square]", "Cl1": "1 Hg at 2.36 Å, 1 Pd at 2.94 Å (Hg–Cl–Pd 180°) and 4 Cs at 3.70 Å", "Cl2": "1 Pd at 2.32 Å, 1 Hg at 2.90 Å (Pd–Cl–Hg 180°) and 4 Cs at 3.73 Å"}, "lowest_mixture_of_other_formulas": [{"formula": "CsHgCl3", "space_group": "P3_2", "share_of_atoms": 0.5, "formation_energy_eV_per_atom": -1.502, "structure_is_from": "the Materials Project"}, {"formula": "CsPdCl3", "space_group": "Pm-3m", "share_of_atoms": 0.5, "formation_energy_eV_per_atom": -1.44, "structure_is_from": "the Materials Project"}], "energy_above_that_mixture_meV_per_atom": -12}, "measured": ["Measured at an unlisted temperature: a = 7.432 Å and c = 10.874 Å (Schröder and Keller, Zeitschrift für anorganische und allgemeine Chemie 603, 69, 1991; COD 1534699). The relaxed volume is 3.8% smaller. In the measured cell, the relaxed fractional coordinates put every atom within 0.12 Å of its measured place. One Hg atom's 2 nearest Cl in the measured crystal lie at a mean of 2.31 Å, and in the relaxed one the same atoms lie at a mean of 2.36 Å. Either the calculation or the measurement may be at fault, since published coordinates are often much less sure than the cell.", "Measured: volume 30.03 Å³/atom (diffraction)."], "notes_on_the_results": {"notes": ["Through its 6 Cl, Hg shares corners with 6 Pd. Through its 6 Cl, Pd shares corners with 6 Hg. That count leaves out Cs.", "The formation energy is relative to bcc Cs, solid Hg, fcc Pd (ferromagnetic in r²SCAN+rVV10, unlike the real metal; the moments lower that metal by about 10 meV per Pd atom) and Cl₂ molecules.", "The relaxed crystal is itself among the listed phases, one from the Materials Project, and the Materials Project or the COD lists a sample in its space group.", "No moments survive from a start with parallel spins.", "The band gap is indirect, from a point near k = (0.03, 0.03, 0.26) to the zone-boundary point k = (0.5, 0.5, 0.5). The least direct gap lies at the zone-boundary point k = (0.5, 0.5, 0.5). Here k is in the reciprocal axes of the conventional cell."]}, "run_times": {"relaxation_and_ground_state": ["r²SCAN+rVV10 single point, 3 runs (10 atoms): from 7 s (3×3×3 k-mesh) to 13 s (5×5×5 k-mesh) on 4 vCPUs (AMD EPYC), summing to 30 s.", "r²SCAN+rVV10 relaxation (10 atoms, 3×3×3 k-mesh, 5 steps): 13 s on 4 vCPUs (AMD EPYC).", "r²SCAN+rVV10 single point with band energies, 3 runs (10 atoms, 3×3×3 k-mesh): from 9 s (bands at 12 k-points) to 17 s (bands at 44 k-points) on 4 vCPUs (AMD EPYC), summing to 38 s.", "r²SCAN+rVV10+SOC single point with band energies (10 atoms, 3×3×3 k-mesh, bands at 11 k-points): 7 s on 16 vCPUs (AMD EPYC).", "Together these used 7.3 vCPU-minutes."]}}